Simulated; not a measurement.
{"formula": "ScRuSbO6", "space_group": "P4_2nm", "property": "band gap and magnetic moments under pressure", "method": {"name": "r²SCAN, from cells of slightly less and more volume with the shape and atoms relaxed, at 0 K", "program": "dft", "known_error": "In our tests of r²SCAN on nine mostly stiff crystals without moments, the gap's dE/d ln V was on average 1.0 eV from the measured one and its dE/dP 7 meV per GPa, though a soft crystal's error per GPa can be many times that, and those tests say nothing of a magnet's slopes."}, "notes": ["The slopes leave out spin–orbit coupling, which can change them.", "The remaining notes are on the crystal's structure and ground state.", "The magnetic orders were compared without spin–orbit coupling, which is strong on Ru, and can change which is lowest.", "r²SCAN can choose the wrong magnetic order, or give one to a crystal that really has none."], "caution": "Some of these results are doubtful; see the notes after them.", "values": {"gap_slope_with_pressure_meV_per_GPa": 0.1, "gap_slope_with_log_volume_eV": -0.01, "least_direct_gap_slope_with_log_volume_eV": -0.02, "log_moment_slope_with_log_volume": 0.18, "hydrostatic_bulk_modulus_GPa": 215}, "structure": {"cell": {"a": 4.679, "c": 9.415}, "sites": [["Sc", "2a", 0, 0, 0], ["Ru", "2a", 0, 0, 0.3304], ["Sb", "2a", 0, 0, 0.664], ["O", "4c", 0.1866, 0.1866, 0.4956], ["O", "4c", 0.2004, 0.2004, 0.1661], ["O", "4c", 0.2017, 0.2017, 0.8235]], "relaxed_in": "r²SCAN", "starting_structure": "a calculated one from the Alexandria database"}, "ground_state": {"method": "r²SCAN", "program": "dft", "energy_above_hull_meV_per_atom": 39, "band_gap_eV": 0.94, "band_gap_with_spin_orbit_eV": 0.93, "magnetic_order": "antiferromagnetic"}, "notes_on_the_results": {"notes": ["With 2% less and more volume (steps of 0.02 in ln V), and the shape and atoms relaxed, in the same magnetic order, the pressure changes by +4.51 and −4.10 GPa, which is a bulk modulus of 215 GPa. Each 1% of volume changes a by 0.40% and c by 0.21%.", "The r²SCAN gap changes by 0 meV when squeezed and by 0 meV when stretched, so dE/d ln V is −0.01 eV and dE/dP is 0.1 meV per GPa.", "The least direct gap changes by 0 meV when squeezed and by −1 meV when stretched, so its dE/d ln V is −0.02 eV and its dE/dP is 0.1 meV per GPa.", "The integral of the spin density's size, which is 0.23 μB per atom, changes by −0.36% when squeezed and by +0.38% when stretched, so d ln m/d ln V is 0.18.", "A slope of under 1 eV in the volume is within the method's error, so even its sign is unsure.", "The remaining notes are on the crystal's structure and ground state.", "Without a U, the gap in r²SCAN of a compound with moments on an open d shell can be several times too narrow."]}, "run_times": {"this_property": ["r²SCAN relaxation in a fixed cell, 5 runs (36 atoms, 100 k-points, spin-polarised): from 52 s (2 steps) to 2.0 min (5 steps) on 16 vCPUs (AMD EPYC), summing to 6.9 min.", "r²SCAN single point with band energies, 3 runs (36 atoms, 100 k-points, bands at 33 k-points, spin-polarised): 46 to 63 s each on 16 vCPUs (AMD EPYC), summing to 2.7 min.", "Together these used 2.6 vCPU-hours."]}}